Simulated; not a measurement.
{"material": "amorphous B₀.₈Ti₀.₂O₁.₃₇N₀.₁₅ on Si", "family": "amorphous insulators on silicon, germanium and other cubic channels", "design": {"channel": "Si", "host": "B", "guest": "Ti", "share": 0.2, "nitrogen": 0.1}, "what": "one periodic stack of amorphous B₀.₈Ti₀.₂O₁.₃₇N₀.₁₅ and Si(001), with two interfaces", "formula": "Ti11B44N10O89Si88", "method": "A stack is periodic, with two abrupt interfaces on Si(001), and has no native oxide, interlayer, hydrogen or fixed charge. The insulator has just enough extra anions to take the electrons of the faces' cut bonds. The insulator was melted and quenched between the faces by the learned potential PET-MAD, with every mass set to 25 u, under restraints that keep the channel whole, its back bonds free of anions, the anions apart and the film unpolarised. Then r²SCAN relaxed it for up to about eight steps at one k-point, with the channel's inner planes held, and lined up the two sides by the potentials at their atoms. The insulator's edges are medians over 6 cells of the glass alone, which PET-MAD quenched and r²SCAN relaxed. They are from PBE0 with 1/ε∞ of exact exchange, in one snapshot of PET-MAD's zero-point and 300 K vibrations. The channel's edges are HSE06's at r²SCAN's lattice, with the valence edge raised as spin–orbit coupling raises r²SCAN's. The code is our DFT code, but for the channel's lattice and spin–orbit shift and the glass's ε∞, which are VASP's.", "check_against_measurements": {"summary": "This method failed its check, against internal photoemission from one group on 12 channels and photoemission from seven groups on silicon. Between channels, a change in the insulator's conduction edge over the channel's valence edge was 0.68 eV off (root mean square), where 0.5 was allowed and predicting no change gives 0.70. A change of insulator was 0.69 eV off for electrons, against 0.64, and 0.87 for holes, against 0.92. Without silica, both were about twice as far off as predicting no change. Against internal photoemission, the conduction edges of insulators other than silica lay 0.5 eV too low on silicon, on average, and 0.5 eV too high on germanium. Barriers for holes were 0.7 eV too high on average, and Al₂O₃'s and HfO₂'s on silicon 0.9 to 2.3 eV too high. Nine of the alloy channels weren't compared, SiGe among them. The channel's gap, which the barrier for electrons subtracts, is unchecked, as are the density, the permittivity and the bonds.", "properties": {}}, "caveats": ["The potential feels no long-range field, and it sets where the ions near the interface end up, and so the interface's dipole. Melting eight pairs again in r²SCAN moved their mean barriers by up to 0.7 eV, and the standard errors leave that out.", "A stack has a gap if r²SCAN gives it over 0.3 eV at its one k-point. The others are averaged in, and the mean is unsound if they are the majority.", "By our own rule, a cell is partly crystallised if its cations' strongest Bragg peak is over half a perfect crystal's. Glassy ones have 0.15 to 0.4 of it, and some lie between.", "The hybrid's gaps of these glasses can miss those of real films by about 2 eV either way. Silica's is 9.9 eV against a measured 8.9 (Afanas'ev and Stesmans, 2000)."], "this_stack": {"electron_barrier_ev": 0.97, "hole_barrier_ev": 4.694, "r2scan_gap_at_one_k_point_ev": 0.212}, "mean_of_all_stacks": {"electron_barrier_ev": 1.487, "hole_barrier_ev": 4.179, "percent_with_a_gap": 60.0}, "partly_crystallised": false, "strongest_bragg_peak_of_the_cations": 0.163, "mean_atom_of_the_channel_faces": {"bonds_to_insulator_anions": 2.0, "bonds_to_insulator_cations": 0.062, "bonds_along_the_face": 0.0, "share_with_under_four_bonds": 0.0}, "largest_force_left_ev_angstrom": 0.126, "quench_ps": 13.8, "structure_from_learned_potential": {"lattice_angstrom": [[10.88, 0.0, 0.0], [0.0, 10.88, 0.0], [0.0, 0.0, 33.414]], "sites_fractional": [["Si", 0.0199, 0.0283, 0.4055], ["Si", 0.2359, 0.225, 0.4089], ["Si", 0.005, 0.4982, 0.4017], ["Si", 0.2097, 0.7038, 0.4089], ["Si", 0.5158, 0.9933, 0.4046], ["Si", 0.8031, 0.2996, 0.4099], ["Si", 0.5269, 0.5275, 0.4062], ["Si", 0.7346, 0.7272, 0.4003], ["Si", 0.1345, 0.3694, 0.3657], ["Si", 0.3784, 0.1188, 0.3681], ["Si", 0.1214, 0.8687, 0.3697], ["Si", 0.3702, 0.6212, 0.3673], ["Si", 0.6364, 0.379, 0.369], ["Si", 0.8792, 0.1379, 0.3671], ["Si", 0.6286, 0.8706, 0.3619], ["Si", 0.8766, 0.6192, 0.362], ["Si", 0.0039, 0.2523, 0.3247], ["Si", 0.2492, 0.9952, 0.3274], ["Si", 0.0003, 0.7523, 0.3253], ["Si", 0.2527, 0.4978, 0.3251], ["Si", 0.5036, 0.2509, 0.3283], ["Si", 0.7546, 0.0058, 0.3261], ["Si", 0.4945, 0.7475, 0.3251], ["Si", 0.7481, 0.4977, 0.3237], ["Si", 0.125, 0.125, 0.2849], ["Si", 0.375, 0.375, 0.2849], ["Si", 0.125, 0.625, 0.2849], ["Si", 0.375, 0.875, 0.2849], ["Si", 0.625, 0.125, 0.2849], ["Si", 0.875, 0.375, 0.2849], ["Si", 0.625, 0.625, 0.2849], ["Si", 0.875, 0.875, 0.2849], ["Si", 0.0, 0.0, 0.2442], ["Si", 0.25, 0.25, 0.2442], ["Si", 0.0, 0.5, 0.2442], ["Si", 0.25, 0.75, 0.2442], ["Si", 0.5, 0.0, 0.2442], ["Si", 0.75, 0.25, 0.2442], ["Si", 0.5, 0.5, 0.2442], ["Si", 0.75, 0.75, 0.2442], ["Si", 0.125, 0.375, 0.2035], ["Si", 0.375, 0.125, 0.2035], ["Si", 0.125, 0.875, 0.2035], ["Si", 0.375, 0.625, 0.2035], ["Si", 0.625, 0.375, 0.2035], ["Si", 0.875, 0.125, 0.2035], ["Si", 0.625, 0.875, 0.2035], ["Si", 0.875, 0.625, 0.2035], ["Si", 0.0, 0.25, 0.1628], ["Si", 0.25, 0.0, 0.1628], ["Si", 0.0, 0.75, 0.1628], ["Si", 0.25, 0.5, 0.1628], ["Si", 0.5, 0.25, 0.1628], ["Si", 0.75, 0.0, 0.1628], ["Si", 0.5, 0.75, 0.1628], ["Si", 0.75, 0.5, 0.1628], ["Si", 0.125, 0.125, 0.1221], ["Si", 0.375, 0.375, 0.1221], ["Si", 0.125, 0.625, 0.1221], ["Si", 0.375, 0.875, 0.1221], ["Si", 0.625, 0.125, 0.1221], ["Si", 0.875, 0.375, 0.1221], ["Si", 0.625, 0.625, 0.1221], ["Si", 0.875, 0.875, 0.1221], ["Si", 0.9956, 0.001, 0.0821], ["Si", 0.2547, 0.2504, 0.0811], ["Si", 0.991, 0.5006, 0.0803], ["Si", 0.2467, 0.7527, 0.0836], ["Si", 0.4943, 0.0071, 0.0812], ["Si", 0.7557, 0.2471, 0.0803], ["Si", 0.4991, 0.4961, 0.0823], ["Si", 0.749, 0.7493, 0.08], ["Si", 0.121, 0.3709, 0.0431], ["Si", 0.3808, 0.1349, 0.0368], ["Si", 0.1223, 0.8766, 0.0437], ["Si", 0.3675, 0.6233, 0.0453], ["Si", 0.6225, 0.3682, 0.0423], ["Si", 0.8717, 0.1133, 0.0376], ["Si", 0.6237, 0.8854, 0.0427], ["Si", 0.8608, 0.6166, 0.0361], ["Si", 0.0301, 0.2147, 0.0033], ["Si", 0.2353, 0.0129, 0.0029], ["Si", 0.014, 0.7344, 0.0043], ["Si", 0.2168, 0.5253, 0.0051], ["Si", 0.5381, 0.2322, 0.9941], ["Si", 0.721, 0.013, 0.995], ["Si", 0.5034, 0.7446, 0.009], ["Si", 0.6955, 0.5132, 0.9959], ["B", 0.256, 0.6887, 0.7982], ["B", 0.7669, 0.4741, 0.7136], ["O", 0.4138, 0.1647, 0.6683], ["O", 0.9721, 0.6613, 0.7398], ["O", 0.5575, 0.377, 0.8925], ["O", 0.9402, 0.0419, 0.6672], ["N", 0.7383, 0.417, 0.6113], ["B", 0.4336, 0.3184, 0.7931], ["O", 0.5322, 0.7405, 0.6518], ["O", 0.1024, 0.6008, 0.422], ["O", 0.1522, 0.3509, 0.7577], ["O", 0.7481, 0.6411, 0.8373], ["B", 0.5278, 0.6235, 0.6374], ["O", 0.7977, 0.7304, 0.9231], ["O", 0.3298, 0.3646, 0.6615], ["B", 0.0638, 0.71, 0.7634], ["B", 0.4646, 0.831, 0.6691], ["N", 0.9363, 0.8443, 0.6542], ["O", 0.3013, 0.9292, 0.9683], ["B", 0.6992, 0.528, 0.5916], ["B", 0.3275, 0.2502, 0.6784], ["B", 0.4424, 0.4142, 0.6528], ["O", 0.9766, 0.2904, 0.964], ["O", 0.6253, 0.1214, 0.6574], ["O", 0.1257, 0.9095, 0.5563], ["B", 0.8554, 0.943, 0.6653], ["B", 0.6493, 0.158, 0.4514], ["O", 0.6233, 0.094, 0.4177], ["O", 0.4826, 0.6432, 0.8557], ["O", 0.2514, 0.4628, 0.9616], ["O", 0.4453, 0.5394, 0.6513], ["B", 0.8476, 0.3312, 0.8665], ["B", 0.8758, 0.3411, 0.7624], ["B", 0.924, 0.3889, 0.4759], ["N", 0.628, 0.1201, 0.9783], ["Ti", 0.3065, 0.2994, 0.5057], ["O", 0.9158, 0.838, 0.4969], ["O", 0.6554, 0.445, 0.8216], ["B", 0.1545, 0.921, 0.5951], ["O", 0.1571, 0.3025, 0.5284], ["B", 0.7203, 0.722, 0.8062], ["O", 0.9308, 0.6164, 0.6319], ["Ti", 0.4035, 0.8058, 0.4802], ["O", 0.2851, 0.4877, 0.8915], ["N", 0.9133, 0.3999, 0.4316], ["B", 0.0003, 0.3891, 0.9425], ["O", 0.6122, 0.7837, 0.8049], ["B", 0.9349, 0.1253, 0.7893], ["N", 0.7546, 0.5656, 0.5539], ["O", 0.4609, 0.9137, 0.4415], ["O", 0.9503, 0.987, 0.4467], ["O", 0.1436, 0.9156, 0.6784], ["O", 0.2434, 0.229, 0.708], ["O", 0.9425, 0.496, 0.9419], ["B", 0.5294, 0.2045, 0.6578], ["B", 0.8223, 0.7782, 0.4771], ["O", 0.6056, 0.5954, 0.6069], ["O", 0.5318, 0.2411, 0.797], ["O", 0.0731, 0.9055, 0.8582], ["B", 0.6059, 0.8729, 0.5515], ["Ti", 0.1456, 0.7699, 0.878], ["O", 0.6029, 0.9715, 0.5794], ["O", 0.0745, 0.9971, 0.6164], ["O", 0.6717, 0.7726, 0.5596], ["B", 0.182, 0.9003, 0.5202], ["O", 0.4947, 0.5391, 0.9286], ["O", 0.2563, 0.7336, 0.8374], ["O", 0.4577, 0.6497, 0.4942], ["O", 0.8097, 0.7907, 0.4369], ["O", 0.7732, 0.9168, 0.9601], ["O", 0.9293, 0.4335, 0.7851], ["O", 0.8838, 0.4861, 0.4985], ["Ti", 0.4407, 0.4914, 0.8714], ["O", 0.5394, 0.9034, 0.5184], ["O", 0.1148, 0.9263, 0.4868], ["B", 0.506, 0.6363, 0.9541], ["B", 0.4923, 0.0291, 0.8601], ["B", 0.8536, 0.3679, 0.5996], ["O", 0.3678, 0.3171, 0.7586], ["B", 0.4381, 0.5287, 0.4851], ["O", 0.8096, 0.7429, 0.7784], ["O", 0.8052, 0.0492, 0.5942], ["O", 0.3415, 0.8218, 0.6778], ["N", 0.8261, 0.4624, 0.8687], ["B", 0.2429, 0.8694, 0.6586], ["O", 0.3809, 0.4494, 0.5112], ["O", 0.7441, 0.7042, 0.4969], ["O", 0.6984, 0.4663, 0.6802], ["O", 0.1236, 0.4014, 0.8422], ["O", 0.7691, 0.585, 0.7326], ["O", 0.4953, 0.332, 0.9597], ["O", 0.0033, 0.1697, 0.5541], ["B", 0.0393, 0.2563, 0.5265], ["B", 0.6679, 0.3973, 0.648], ["O", 0.7344, 0.938, 0.6728], ["O", 0.9701, 0.2845, 0.4931], ["O", 0.5841, 0.1363, 0.4852], ["Ti", 0.0277, 0.9526, 0.8073], ["O", 0.1321, 0.1142, 0.9864], ["O", 0.4456, 0.9257, 0.8512], ["O", 0.8739, 0.2224, 0.7747], ["B", 0.3289, 0.82, 0.949], ["O", 0.9126, 0.2777, 0.6211], ["B", 0.0669, 0.3552, 0.8735], ["O", 0.2432, 0.8636, 0.6164], ["O", 0.738, 0.2457, 0.4511], ["O", 0.4114, 0.3947, 0.8258], ["B", 0.0371, 0.9463, 0.6567], ["O", 0.8172, 0.3678, 0.7279], ["O", 0.6281, 0.6341, 0.417], ["O", 0.5188, 0.9412, 0.6777], ["O", 0.9044, 0.4025, 0.5633], ["O", 0.9603, 0.8009, 0.9637], ["O", 0.5349, 0.1318, 0.8689], ["N", 0.4357, 0.7502, 0.9603], ["O", 0.1101, 0.3834, 0.914], ["O", 0.2781, 0.7464, 0.4496], ["O", 0.2503, 0.7826, 0.9194], ["O", 0.0622, 0.1125, 0.7932], ["B", 0.8493, 0.4853, 0.5383], ["Ti", 0.5265, 0.0873, 0.532], ["B", 0.9931, 0.9184, 0.4776], ["B", 0.6258, 0.9996, 0.6695], ["O", 0.366, 0.7128, 0.7801], ["O", 0.4734, 0.4782, 0.449], ["B", 0.9315, 0.7232, 0.6433], ["Ti", 0.95, 0.1267, 0.6037], ["O", 0.1215, 0.6351, 0.9915], ["O", 0.6881, 0.4433, 0.9513], ["O", 0.6447, 0.1702, 0.5627], ["B", 0.691, 0.0693, 0.581], ["B", 0.2237, 0.4494, 0.9232], ["Ti", 0.6045, 0.2899, 0.8443], ["B", 0.8412, 0.8175, 0.9493], ["Ti", 0.4567, 0.7689, 0.8234], ["O", 0.2867, 0.2709, 0.4525], ["O", 0.3031, 0.8757, 0.5177], ["Ti", 0.8823, 0.5974, 0.9016], ["O", 0.0247, 0.6546, 0.8814], ["O", 0.3863, 0.1725, 0.5329], ["N", 0.1513, 0.6256, 0.7813], ["Ti", 0.0912, 0.4596, 0.7913], ["N", 0.5928, 0.6301, 0.987], ["O", 0.0694, 0.8328, 0.772], ["O", 0.7621, 0.2476, 0.8552], ["B", 0.5663, 0.415, 0.9362], ["B", 0.7396, 0.5141, 0.8406], ["O", 0.1296, 0.1232, 0.4181], ["B", 0.8507, 0.6618, 0.7499], ["O", 0.8745, 0.0174, 0.8006], ["B", 0.2542, 0.2975, 0.7419], ["B", 0.7226, 0.6813, 0.5364], ["N", 0.5491, 0.3336, 0.6495], ["O", 0.9636, 0.286, 0.8756]]}, "structure_after_r2scan": {"lattice_angstrom": [[10.88, 0.0, 0.0], [0.0, 10.88, 0.0], [0.0, 0.0, 33.414]], "sites_fractional": [["Si", 0.0185, 0.0302, 0.4054], ["Si", 0.2309, 0.227, 0.4081], ["Si", 0.9999, 0.5011, 0.4009], ["Si", 0.2058, 0.7037, 0.4079], ["Si", 0.5126, 0.9932, 0.4046], ["Si", 0.7963, 0.3021, 0.4092], ["Si", 0.5241, 0.5305, 0.406], ["Si", 0.7326, 0.7278, 0.3996], ["Si", 0.1299, 0.3706, 0.3657], ["Si", 0.3768, 0.1212, 0.3686], ["Si", 0.1194, 0.8702, 0.37], ["Si", 0.3672, 0.6217, 0.3672], ["Si", 0.6324, 0.3812, 0.3688], ["Si", 0.8766, 0.1394, 0.3677], ["Si", 0.6267, 0.8721, 0.362], ["Si", 0.8741, 0.6216, 0.3612], ["Si", 0.0022, 0.2514, 0.3245], ["Si", 0.2491, 0.9957, 0.3274], ["Si", 0.0004, 0.7531, 0.3248], ["Si", 0.2511, 0.4968, 0.3249], ["Si", 0.5027, 0.2508, 0.328], ["Si", 0.754, 0.0061, 0.326], ["Si", 0.4939, 0.7472, 0.325], ["Si", 0.7471, 0.4976, 0.3234], ["Si", 0.125, 0.125, 0.2849], ["Si", 0.375, 0.375, 0.2849], ["Si", 0.125, 0.625, 0.2849], ["Si", 0.375, 0.875, 0.2849], ["Si", 0.625, 0.125, 0.2849], ["Si", 0.875, 0.375, 0.2849], ["Si", 0.625, 0.625, 0.2849], ["Si", 0.875, 0.875, 0.2849], ["Si", 0.0, 0.0, 0.2442], ["Si", 0.25, 0.25, 0.2442], ["Si", 0.0, 0.5, 0.2442], ["Si", 0.25, 0.75, 0.2442], ["Si", 0.5, 0.0, 0.2442], ["Si", 0.75, 0.25, 0.2442], ["Si", 0.5, 0.5, 0.2442], ["Si", 0.75, 0.75, 0.2442], ["Si", 0.125, 0.375, 0.2035], ["Si", 0.375, 0.125, 0.2035], ["Si", 0.125, 0.875, 0.2035], ["Si", 0.375, 0.625, 0.2035], ["Si", 0.625, 0.375, 0.2035], ["Si", 0.875, 0.125, 0.2035], ["Si", 0.625, 0.875, 0.2035], ["Si", 0.875, 0.625, 0.2035], ["Si", 0.0, 0.25, 0.1628], ["Si", 0.25, 0.0, 0.1628], ["Si", 0.0, 0.75, 0.1628], ["Si", 0.25, 0.5, 0.1628], ["Si", 0.5, 0.25, 0.1628], ["Si", 0.75, 0.0, 0.1628], ["Si", 0.5, 0.75, 0.1628], ["Si", 0.75, 0.5, 0.1628], ["Si", 0.125, 0.125, 0.1221], ["Si", 0.375, 0.375, 0.1221], ["Si", 0.125, 0.625, 0.1221], ["Si", 0.375, 0.875, 0.1221], ["Si", 0.625, 0.125, 0.1221], ["Si", 0.875, 0.375, 0.1221], ["Si", 0.625, 0.625, 0.1221], ["Si", 0.875, 0.875, 0.1221], ["Si", 0.9962, 0.0023, 0.0817], ["Si", 0.2563, 0.2493, 0.081], ["Si", 0.9944, 0.4987, 0.0802], ["Si", 0.2472, 0.7528, 0.0837], ["Si", 0.4964, 0.0057, 0.0811], ["Si", 0.7572, 0.2476, 0.0808], ["Si", 0.4998, 0.4968, 0.0829], ["Si", 0.7498, 0.749, 0.0801], ["Si", 0.1276, 0.3732, 0.0419], ["Si", 0.384, 0.1352, 0.0368], ["Si", 0.1238, 0.8778, 0.0435], ["Si", 0.3723, 0.627, 0.0456], ["Si", 0.6253, 0.3709, 0.0434], ["Si", 0.877, 0.1205, 0.0369], ["Si", 0.6274, 0.8863, 0.042], ["Si", 0.8648, 0.6168, 0.0364], ["Si", 0.039, 0.2179, 0.0018], ["Si", 0.2399, 0.0121, 0.0038], ["Si", 0.0182, 0.7335, 0.0048], ["Si", 0.2252, 0.5311, 0.0054], ["Si", 0.542, 0.2351, 0.996], ["Si", 0.7265, 0.0189, 0.9965], ["Si", 0.5084, 0.7447, 0.0085], ["Si", 0.7022, 0.513, 0.9976], ["B", 0.2532, 0.7081, 0.795], ["B", 0.7579, 0.5028, 0.7124], ["O", 0.3913, 0.1911, 0.663], ["O", 0.9629, 0.6873, 0.739], ["O", 0.5705, 0.3642, 0.8952], ["O", 0.9241, 0.0696, 0.6655], ["N", 0.7158, 0.4402, 0.6119], ["B", 0.4558, 0.3135, 0.7946], ["O", 0.5121, 0.7682, 0.6475], ["O", 0.0975, 0.6025, 0.4215], ["O", 0.182, 0.378, 0.7621], ["O", 0.7433, 0.6747, 0.8351], ["B", 0.5034, 0.6472, 0.637], ["O", 0.7976, 0.7439, 0.9211], ["O", 0.3174, 0.3936, 0.6742], ["B", 0.0554, 0.7355, 0.7625], ["B", 0.4462, 0.859, 0.6654], ["N", 0.9137, 0.8726, 0.6539], ["O", 0.3094, 0.9281, 0.9696], ["B", 0.6697, 0.545, 0.5904], ["B", 0.3138, 0.2701, 0.6823], ["B", 0.4243, 0.4445, 0.6599], ["O", 0.9987, 0.2929, 0.9602], ["O", 0.6041, 0.1512, 0.6524], ["O", 0.1225, 0.951, 0.5528], ["B", 0.8364, 0.9739, 0.6648], ["B", 0.6372, 0.1667, 0.4511], ["O", 0.6228, 0.0878, 0.4201], ["O", 0.4741, 0.6594, 0.8559], ["O", 0.2749, 0.4799, 0.9616], ["O", 0.426, 0.5697, 0.6571], ["B", 0.8633, 0.3753, 0.864], ["B", 0.8793, 0.3623, 0.7572], ["B", 0.9028, 0.4035, 0.4751], ["N", 0.6333, 0.1254, 0.9791], ["Ti", 0.2923, 0.3116, 0.5045], ["O", 0.9077, 0.8423, 0.4971], ["O", 0.6364, 0.4825, 0.834], ["B", 0.1417, 0.9547, 0.5922], ["O", 0.1413, 0.3237, 0.5266], ["B", 0.7124, 0.7531, 0.8046], ["O", 0.8914, 0.639, 0.6411], ["Ti", 0.3957, 0.8059, 0.4794], ["O", 0.3155, 0.4847, 0.8912], ["N", 0.9019, 0.4083, 0.4308], ["B", 0.0186, 0.3979, 0.9418], ["O", 0.6032, 0.8127, 0.8036], ["B", 0.9383, 0.1497, 0.7852], ["N", 0.7239, 0.5809, 0.5525], ["O", 0.4528, 0.9137, 0.441], ["O", 0.947, 0.989, 0.4465], ["O", 0.1248, 0.9399, 0.6758], ["O", 0.2404, 0.2323, 0.713], ["O", 0.9577, 0.5038, 0.9424], ["B", 0.5077, 0.2339, 0.6543], ["B", 0.8124, 0.7861, 0.4771], ["O", 0.5711, 0.6072, 0.6055], ["O", 0.5739, 0.2707, 0.7932], ["O", 0.0777, 0.9385, 0.8584], ["B", 0.5872, 0.8934, 0.551], ["Ti", 0.153, 0.8, 0.8765], ["O", 0.586, 0.9934, 0.5784], ["O", 0.0522, 0.0191, 0.6137], ["O", 0.6458, 0.7892, 0.5601], ["B", 0.1785, 0.9077, 0.5188], ["O", 0.5217, 0.544, 0.9253], ["O", 0.2513, 0.7655, 0.8324], ["O", 0.4586, 0.6541, 0.4945], ["O", 0.8092, 0.788, 0.4367], ["O", 0.7862, 0.9255, 0.9616], ["O", 0.9368, 0.4471, 0.7815], ["O", 0.8525, 0.4995, 0.4967], ["Ti", 0.4704, 0.4953, 0.8702], ["O", 0.5255, 0.9242, 0.5173], ["O", 0.111, 0.9142, 0.4846], ["B", 0.5198, 0.6391, 0.9526], ["B", 0.5017, 0.0345, 0.8555], ["B", 0.83, 0.3907, 0.5995], ["O", 0.378, 0.2825, 0.7643], ["B", 0.4361, 0.5339, 0.4849], ["O", 0.8002, 0.7752, 0.7761], ["O", 0.786, 0.0759, 0.5921], ["O", 0.3241, 0.8498, 0.6755], ["N", 0.835, 0.5035, 0.8682], ["B", 0.2263, 0.8985, 0.6561], ["O", 0.3748, 0.4555, 0.5108], ["O", 0.7231, 0.7274, 0.4975], ["O", 0.68, 0.4931, 0.6813], ["O", 0.134, 0.4488, 0.842], ["O", 0.7595, 0.6117, 0.7327], ["O", 0.5023, 0.3388, 0.9616], ["O", 0.9888, 0.1936, 0.5547], ["B", 0.0245, 0.2771, 0.5258], ["B", 0.6478, 0.4253, 0.649], ["O", 0.7156, 0.974, 0.6729], ["O", 0.9506, 0.3032, 0.4939], ["O", 0.5567, 0.162, 0.4823], ["Ti", 0.0296, 0.9798, 0.8076], ["O", 0.1376, 0.1128, 0.9857], ["O", 0.4339, 0.9423, 0.8489], ["O", 0.8799, 0.2406, 0.7657], ["B", 0.34, 0.8245, 0.9481], ["O", 0.8915, 0.3023, 0.6214], ["B", 0.0839, 0.3945, 0.8734], ["O", 0.2313, 0.8997, 0.614], ["O", 0.7287, 0.2515, 0.4508], ["O", 0.4267, 0.376, 0.8292], ["B", 0.0174, 0.97, 0.6542], ["O", 0.8162, 0.3979, 0.7242], ["O", 0.6255, 0.6367, 0.417], ["O", 0.5001, 0.9698, 0.673], ["O", 0.877, 0.4226, 0.5626], ["O", 0.9629, 0.7894, 0.962], ["O", 0.5651, 0.128, 0.8617], ["N", 0.4433, 0.7495, 0.9592], ["O", 0.131, 0.404, 0.9136], ["O", 0.2739, 0.7416, 0.4495], ["O", 0.265, 0.7989, 0.9156], ["O", 0.0656, 0.1357, 0.7892], ["B", 0.8189, 0.501, 0.5365], ["Ti", 0.5065, 0.1051, 0.5291], ["B", 0.9883, 0.9165, 0.4767], ["B", 0.6062, 0.0307, 0.6659], ["O", 0.3676, 0.7138, 0.7788], ["O", 0.4717, 0.4824, 0.4492], ["B", 0.9011, 0.7492, 0.6474], ["Ti", 0.9294, 0.1528, 0.6028], ["O", 0.1282, 0.6384, 0.9909], ["O", 0.7013, 0.4399, 0.9534], ["O", 0.623, 0.1924, 0.5603], ["B", 0.6704, 0.0937, 0.5791], ["B", 0.2493, 0.4611, 0.9234], ["Ti", 0.6216, 0.2954, 0.8455], ["B", 0.8452, 0.8241, 0.9494], ["Ti", 0.4506, 0.7801, 0.8226], ["O", 0.2783, 0.2794, 0.4519], ["O", 0.2954, 0.8693, 0.519], ["Ti", 0.9015, 0.6199, 0.9062], ["O", 0.0376, 0.6824, 0.8821], ["O", 0.3615, 0.1793, 0.5323], ["N", 0.1454, 0.6512, 0.7782], ["Ti", 0.0963, 0.4853, 0.7897], ["N", 0.5994, 0.63, 0.9871], ["O", 0.0613, 0.8575, 0.7722], ["O", 0.7845, 0.289, 0.8494], ["B", 0.5815, 0.4109, 0.9377], ["B", 0.7342, 0.5525, 0.8448], ["O", 0.1271, 0.1246, 0.4198], ["B", 0.8414, 0.6912, 0.7488], ["O", 0.8775, 0.0476, 0.8007], ["B", 0.2647, 0.2965, 0.7474], ["B", 0.6955, 0.6993, 0.5358], ["N", 0.5278, 0.3643, 0.6514], ["O", 0.9777, 0.3302, 0.8741]]}, "definitions": "The barrier for holes is the channel's valence edge less the insulator's, and that for electrons is the insulator's conduction edge less the channel's. By our own rule, the glass's valence edge passes over one filled level for every 20 anions, which in oxides usually puts it 0.2 to 0.7 eV under the highest, and with nitrogen can put it further. Its conduction edge passes over up to as many empty levels that are spread over fewer than ten atoms.", "run_times": ["r²SCAN and HSE06 on the channel's crystal in our DFT code (8 atoms): 26 s on 16 vCPUs (Intel Xeon).", "melt, quench and vibrations of the glass with PET-MAD, 6 runs (126 atoms): 2,942 to 3,735 s each on 4 vCPUs (AMD EPYC).", "r²SCAN relaxation of the glass in our DFT code, 6 runs (126 atoms): 288 to 784 s each on 16 vCPUs (AMD EPYC, Intel Xeon).", "levels of the glass in our DFT code, once with HSE06 and twice with dielectric-dependent PBE0, 6 runs (126 atoms): 261 to 479 s each on 16 vCPUs (AMD EPYC, Intel Xeon).", "melt and quench of the insulator on the channel with PET-MAD, 10 runs (242 atoms): 743 to 1,336 s each on 16 vCPUs (AMD EPYC, Intel Xeon).", "r²SCAN relaxation of the stack in our DFT code, 10 runs (242 atoms): 150 to 382 s each on 16 vCPUs (AMD EPYC, Intel Xeon)."]}